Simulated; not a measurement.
{"formula": "BaMnO3", "space_group": "P6_3mc", "property": "formation and cohesive energy", "units": {"formation energy": "eV per atom", "cohesive energy": "eV per atom"}, "notes": ["These energies are for 0 K, without zero-point motion, and without spin–orbit coupling unless their method names it.", "The starting structure is a calculated one from the Materials Project, with 10 atoms in the primitive cell.", "The ground states with a U are in r²SCAN+U (U = 1.7 eV on Mn) and PBE+U (U = 3.9 eV on Mn).", "Each ground state has the lowest of a few collinear magnetic orders, which needn't be the real crystal's.", "A method without structure_from relaxed the crystal itself. Its time sums all of its runs on this crystal, with any search of magnetic orders. A method with structure_from starts from that ground state, whose runs its time leaves out, and so does one with relaxed_again_from, which then relaxes the crystal by its own method. Runs on elements and free atoms, which many crystals share, are mostly left out too. Machines differ, so like runs' times can differ severalfold. K-points are counted before symmetry."], "calculated": {"the local density approximation": [{"method": "LDA", "program": "our DFT code", "notes": ["Its PAW files were made for PBE, and in tests two programs' LDA formation energies typically differed by 0.01 eV per atom, and by 0.02 in oxides."], "values": {"formation energy": -2.612}, "magnetic_order": "antiferromagnetic", "vCPU_hours": 0.92, "longest_run": "Our DFT code, LDA single point (20 atoms, 108 k-points, spin-polarised, light settings): 29 s on 4 vCPUs (Intel Xeon)"}], "GGAs": [{"method": "BLYP", "program": "our DFT code", "values": {"formation energy": -2.412}, "magnetic_order": "antiferromagnetic", "vCPU_hours": 0.71, "longest_run": "Our DFT code, BLYP single point with band energies (20 atoms, 144 k-points, bands at 72 k-points, spin-polarised): 29 s on 16 vCPUs (AMD EPYC)"}, {"method": "PBE", "program": "VASP 6.6.1", "values": {"formation energy": -2.314}, "magnetic_order": "antiferromagnetic"}, {"method": "PBE", "program": "our DFT code", "values": {"formation energy": -2.313}, "magnetic_order": "antiferromagnetic", "vCPU_hours": 1.4, "longest_run": "Our DFT code, PBE relaxation (20 atoms, 32 k-points, spin-polarised, 8 steps): 36 s on 16 vCPUs (AMD EPYC)"}, {"method": "PBEsol", "program": "our DFT code", "values": {"formation energy": -2.388}, "magnetic_order": "antiferromagnetic", "vCPU_hours": 1.4, "longest_run": "Our DFT code, PBEsol single point (20 atoms, 108 k-points, spin-polarised, light settings): 31 s on 4 vCPUs (Intel Xeon)"}, {"method": "PBEsol", "program": "VASP 6.6.1", "values": {"formation energy": -2.394}, "magnetic_order": "antiferromagnetic"}, {"method": "revPBE", "program": "our DFT code", "values": {"formation energy": -2.172}, "magnetic_order": "antiferromagnetic", "vCPU_hours": 1.2, "longest_run": "Our DFT code, revPBE single point with band energies (20 atoms, 144 k-points, bands at 72 k-points, spin-polarised): 1.9 min on 16 vCPUs (Intel Xeon)"}, {"method": "RPBE", "program": "our DFT code", "values": {"formation energy": -2.164}, "magnetic_order": "antiferromagnetic", "vCPU_hours": 0.78, "longest_run": "Our DFT code, RPBE single point with band energies (20 atoms, 144 k-points, bands at 72 k-points, spin-polarised): 46 s on 16 vCPUs (AMD EPYC)"}], "GGAs with dispersion forces": [{"method": "BEEF-vdW", "program": "VASP 6.6.1", "values": {"formation energy": -2.374}, "magnetic_order": "antiferromagnetic"}, {"method": "optB86b-vdW", "program": "VASP 6.6.1", "values": {"formation energy": -2.538}, "magnetic_order": "antiferromagnetic"}, {"method": "optB88-vdW", "program": "VASP 6.6.1", "values": {"formation energy": -2.613}, "magnetic_order": "antiferromagnetic"}, {"method": "PBE+D3", "program": "our DFT code", "values": {"formation energy": -2.4}, "magnetic_order": "antiferromagnetic", "vCPU_hours": 0.98, "longest_run": "Our DFT code, PBE+D3 single point (20 atoms, 108 k-points, spin-polarised, light settings): 40 s on 4 vCPUs (Intel Xeon)"}, {"method": "rev-vdW-DF2", "program": "VASP 6.6.1", "values": {"formation energy": -2.514}, "magnetic_order": "antiferromagnetic"}, {"method": "revPBE+D3", "program": "our DFT code", "values": {"formation energy": -2.321}, "magnetic_order": "antiferromagnetic", "vCPU_hours": 0.96, "longest_run": "Our DFT code, revPBE+D3 single point with band energies (20 atoms, 144 k-points, bands at 28 k-points, spin-polarised): 40 s on 16 vCPUs (AMD EPYC)"}, {"method": "rVV10", "program": "VASP 6.6.1", "values": {"formation energy": -2.532}, "magnetic_order": "antiferromagnetic"}, {"method": "vdW-DF-cx", "program": "VASP 6.6.1", "values": {"formation energy": -2.486}, "magnetic_order": "antiferromagnetic", "notes_on_the_results": {"notes": ["Its formation energy is from bcc Ba (space group Im-3m), antiferromagnetic fcc Mn (space group Fm-3m, not its usual form) and O₂ molecules."]}}, {"method": "vdW-DF2", "program": "VASP 6.6.1", "values": {"formation energy": -2.634}, "magnetic_order": "antiferromagnetic", "notes_on_the_results": {"notes": ["Its relaxed structure has space group P6_3/mmc, to within 0.1 Å."]}}, {"method": "vdW-DF3-opt2", "program": "VASP 6.6.1", "values": {"formation energy": -2.549}, "magnetic_order": "antiferromagnetic", "notes_on_the_results": {"notes": ["Its formation energy is from bcc Ba (space group Im-3m), antiferromagnetic fcc Mn (space group Fm-3m, not its usual form) and O₂ molecules."]}}], "meta-GGAs": [{"method": "LAK", "program": "VASP 6.6.1", "values": {"formation energy": -2.607}, "magnetic_order": "antiferromagnetic", "notes_on_the_results": {"notes": ["Its relaxed structure has space group P6_3/mmc, to within 0.1 Å."]}}, {"method": "MS2", "program": "VASP 6.6.1", "values": {"formation energy": -2.55}, "magnetic_order": "antiferromagnetic", "notes_on_the_results": {"notes": ["Its formation energy is from bcc Ba (space group Im-3m), antiferromagnetic distorted δ-Mn (space group I4/mmm, not its usual form) and O₂ molecules."]}}, {"method": "revTPSS", "program": "VASP 6.6.1", "notes": ["In our tests this functional took one or more elements, which it isn't run on, to energies that seem too low by over 0.1 eV per atom. A compound could do the same."], "values": {"formation energy": -2.402}, "magnetic_order": "antiferromagnetic"}, {"method": "r²SCAN", "program": "our DFT code", "values": {"formation energy": -2.621, "cohesive energy": 5.38}, "magnetic_order": "antiferromagnetic", "vCPU_hours": 0.64, "longest_run": "Our DFT code, r²SCAN single point with band energies (20 atoms, 144 k-points, bands at 72 k-points, spin-polarised): 53 s on 16 vCPUs (Intel Xeon)", "notes_on_the_results": {"notes": ["Its formation energy is from bcc Ba (space group Im-3m), antiferromagnetic δ-Mn (space group Im-3m, lower in r²SCAN than its usual form) and O₂ molecules."]}}, {"method": "r²SCAN", "program": "VASP 6.6.1", "values": {"formation energy": -2.628, "cohesive energy": 5.36}, "magnetic_order": "antiferromagnetic", "notes_on_the_results": {"notes": ["Its formation energy is from bcc Ba (space group Im-3m), antiferromagnetic δ-Mn (space group Im-3m, lower in r²SCAN than its usual form) and O₂ molecules."]}}, {"method": "r²SCAN", "program": "ABINIT 10.8.3", "notes": ["With this program's PAW files, the formation energies of some oxides, nitrides and fluorides lay 0.04 to 0.07 eV per atom from another program's in tests."], "values": {"formation energy": -2.58}, "magnetic_order": "antiferromagnetic", "notes_on_the_results": {"notes": ["Its formation energy is from bcc Ba (space group Im-3m), antiferromagnetic δ-Mn (space group Im-3m, lower in r²SCAN than its usual form) and O₂ molecules."]}}, {"method": "r²SCAN+D3", "program": "our DFT code", "values": {"formation energy": -2.667}, "magnetic_order": "antiferromagnetic", "vCPU_hours": 0.55, "longest_run": "Our DFT code, r²SCAN+D3 relaxation (20 atoms, 36 k-points, spin-polarised, 7 steps): 24 s on 16 vCPUs (Intel Xeon)"}, {"method": "r²SCAN+D4", "program": "our DFT code", "values": {"formation energy": -2.665}, "magnetic_order": "antiferromagnetic", "vCPU_hours": 0.68, "longest_run": "Our DFT code, r²SCAN+D4 single point with band energies (20 atoms, 144 k-points, bands at 72 k-points, spin-polarised): 33 s on 16 vCPUs (AMD EPYC)"}, {"method": "r²SCAN+rVV10", "program": "our DFT code", "values": {"formation energy": -2.692, "cohesive energy": 5.54}, "magnetic_order": "antiferromagnetic", "vCPU_hours": 0.67, "longest_run": "Our DFT code, r²SCAN+rVV10 single point with band energies (20 atoms, 144 k-points, bands at 72 k-points, spin-polarised): 42 s on 16 vCPUs (Intel Xeon)", "notes_on_the_results": {"notes": ["Its formation energy is from bcc Ba (space group Im-3m), antiferromagnetic δ-Mn (space group Im-3m, lower in r²SCAN+rVV10 than its usual form) and O₂ molecules."]}}, {"method": "SCAN", "program": "VASP 6.6.1", "values": {"formation energy": -2.679}, "magnetic_order": "antiferromagnetic"}], "functionals with a Hubbard U": [{"method": "PBE+U", "program": "our DFT code", "is_fitted_to_such_measurements": true, "notes": ["The reference energies of O₂, F₂, Cl₂ and each metal with a U, and most values of U, were fitted to measured formation enthalpies, which may have included this crystal's."], "values": {"formation energy": -2.402}, "magnetic_order": "antiferromagnetic", "vCPU_hours": 0.49, "longest_run": "Our DFT code, PBE+U single point with band energies (20 atoms, 144 k-points, bands at 72 k-points, spin-polarised): 21 s on 16 vCPUs (AMD EPYC)"}, {"method": "r²SCAN+U", "program": "our DFT code", "is_fitted_to_such_measurements": true, "notes": ["The reference energies of O₂, F₂, Cl₂ and each metal with a U, and most values of U, were fitted to measured formation enthalpies, which may have included this crystal's."], "values": {"formation energy": -2.539}, "magnetic_order": "antiferromagnetic", "vCPU_hours": 0.66, "longest_run": "Our DFT code, r²SCAN+U single point with band energies (20 atoms, 144 k-points, bands at 72 k-points, spin-polarised): 28 s on 16 vCPUs (AMD EPYC)"}], "hybrid functionals": [{"method": "B3LYP", "program": "our DFT code", "values": {"formation energy": -2.479}, "magnetic_order": "antiferromagnetic", "vCPU_hours": 6.0, "longest_run": "Our DFT code, B3LYP single point (20 atoms, 32 k-points, spin-polarised): 2.5 min on 16 vCPUs (AMD EPYC)"}, {"method": "HSE06", "program": "our DFT code", "values": {"formation energy": -2.305}, "magnetic_order": "antiferromagnetic", "vCPU_hours": 5.6, "longest_run": "Our DFT code, HSE06 single point (20 atoms, 32 k-points, spin-polarised): 2.6 min on 16 vCPUs (AMD EPYC)"}, {"method": "HSEsol", "program": "our DFT code", "values": {"formation energy": -2.426}, "magnetic_order": "antiferromagnetic", "vCPU_hours": 15, "longest_run": "Our DFT code, HSEsol relaxation (20 atoms, 32 k-points, spin-polarised, 6 steps): 12 min on 16 vCPUs (Intel Xeon)"}, {"method": "PBE0", "program": "our DFT code", "values": {"formation energy": -2.327}, "magnetic_order": "antiferromagnetic", "vCPU_hours": 6.7, "longest_run": "Our DFT code, PBE0 single point (20 atoms, 32 k-points, spin-polarised): 4.7 min on 16 vCPUs (Intel Xeon)"}, {"method": "r²SCAN0", "program": "our DFT code", "values": {"formation energy": -2.457}, "magnetic_order": "antiferromagnetic", "vCPU_hours": 7.7, "longest_run": "Our DFT code, r²SCAN0 single point (20 atoms, 32 k-points, spin-polarised): 4.5 min on 16 vCPUs (Intel Xeon)"}, {"method": "r²SCANh", "program": "our DFT code", "values": {"formation energy": -2.564}, "magnetic_order": "antiferromagnetic", "vCPU_hours": 5.7, "longest_run": "Our DFT code, r²SCANh single point (20 atoms, 32 k-points, spin-polarised): 3.5 min on 16 vCPUs (AMD EPYC)"}]}, "without_a_value": [{"methods": ["AM05 in VASP"], "why": "It ran, and gave no value of this that we count. Its report says: Elemental O couldn't be calculated in AM05, so there is no formation energy."}, {"methods": ["r²SCAN-L in VASP"], "why": "Our set-up doesn't run it."}, {"methods": ["OFR2 in VASP"], "why": "Our set-up doesn't run it."}], "notes_on_the_results": {"notes_on_several_methods": [{"methods": ["LDA", "PBEsol", "optB86b-vdW", "optB88-vdW", "PBE+D3", "rev-vdW-DF2", "revPBE+D3", "rVV10", "vdW-DF-cx", "vdW-DF3-opt2", "MS2", "revTPSS", "r²SCAN", "r²SCAN+D3", "r²SCAN+D4", "r²SCAN+rVV10", "SCAN", "r²SCAN+U", "B3LYP", "HSE06", "HSE06+D3", "HSEsol", "PBE0", "r²SCAN0", "r²SCANh"], "note": "Its relaxed structure has space group P6_3/mmc."}, {"methods": ["BLYP", "PBE", "PBEsol", "revPBE", "RPBE", "BEEF-vdW"], "note": "Its formation energy is from bcc Ba (space group Im-3m), α-Mn (space group I-43m, taken as ferrimagnetic, unlike the real metal) and O₂ molecules."}, {"methods": ["optB86b-vdW", "optB88-vdW", "PBE+D3", "rev-vdW-DF2", "revPBE+D3", "rVV10", "vdW-DF2", "revTPSS"], "note": "Its formation energy is from bcc Ba (space group Im-3m), antiferromagnetic γ-Mn (space group I4/mmm, not its usual form) and O₂ molecules."}, {"methods": ["LAK", "r²SCAN+D3", "r²SCAN+D4", "SCAN", "B3LYP", "HSE06", "HSEsol", "PBE0", "r²SCAN0", "r²SCANh"], "note": "Its formation energy is from bcc Ba (space group Im-3m), antiferromagnetic δ-Mn (space group Im-3m, not its usual form) and O₂ molecules."}]}}